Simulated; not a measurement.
{"formula": "Si2(CN2)N2", "space_group": "Aea2", "property": "point defect", "of": {"defect": "interstitial Ta"}, "method": {"name": "r²SCAN supercell at one k-point, searched from several starting structures in PBEsol, relaxed in VASP, given its energies by single points in our DFT code, corrected for its size, and set against HSE06's band edges, with VASP's changes of energy in a larger supercell of 168 atoms", "program": "VASP 6.6.1 for the supercells' structures, with our DFT code for their energies, our DFT code for the band edges and the permittivity, and pydefect 0.10.1 for the correction", "known_error": "Twenty-nine levels of Ti to Cu, nearly all in tetrahedral semiconductors, were 0.2 eV from measured ones on average, but both in gaps of over 3.5 eV were 0.8 too high, and localised holes were up to 0.8 eV too deep; formation energies were 0.5 eV off for Schottky and Frenkel pairs, nearly all in halides, and a like calculation of neutral oxygen vacancies was 0.8 eV off; those tests had no larger supercell and no 4d or 5d guest. All those tests but the oxygen vacancies' had VASP's energies for the supercells, and not our DFT code's. The cells weren't relaxed again in our DFT code, which would usually change the energies only slightly. A capture's relaxation and emission peak are more sensitive to that."}, "notes": ["Charges from +5 to −3 were calculated, in a supercell of 84 atoms whose images lie 10.9 Å apart. There, at one mean-value k-point, away from Γ, VASP relaxed 50 defect structures with PBEsol, and then, with r²SCAN, the best at each charge that the defect held. A relaxation stops, often at its first step in the second functional, once it is predicted to gain under 4 meV more in the first or 8 meV in the second, and that gain is counted. One that runs out of steps may have up to 50 meV left. The size correction (after Kumagai and Oba) uses a static permittivity of 4.9 to 8.8 by axis.", "Spin–orbit coupling is left out, though it is strong in the 5d shell of Ta, so any level or spin that involves that shell is less sure.", "The remaining notes are on the crystal's structure and ground state.", "The gap in r²SCAN is typically 20 to 30% too narrow, by our tests."], "caution": "Some of these results are doubtful; see the notes after them.", "values": {"host_band_gap_eV": 5.77, "stable_charges": [4, 3, 2, 1, 0, -1, -3], "further_charges_may_be_stable": true, "transition_levels": [{"charges": "+4/+3", "above_valence_band_eV": 0.05, "below_conduction_band_eV": 5.72}, {"charges": "+3/+2", "above_valence_band_eV": 0.52, "below_conduction_band_eV": 5.25}, {"charges": "+2/+1", "above_valence_band_eV": 1.44, "below_conduction_band_eV": 4.34}, {"charges": "+1/0", "above_valence_band_eV": null, "below_conduction_band_eV": null}, {"charges": "0/-1", "above_valence_band_eV": 3.03, "below_conduction_band_eV": 2.75, "kind": "hole localised at the defect"}, {"charges": "-1/-3", "above_valence_band_eV": 5.43, "below_conduction_band_eV": 0.34}], "formation_energy_with_fermi_level_at_valence_band_top_eV": {"+5": 1.98, "+4": 1.13, "+3": 1.18, "+2": 1.7, "+1": 3.13, "0": 5.51, "-1": 8.54, "-2": 14.01, "-3": 19.39}, "formation_energy_with_fermi_level_in_mid_gap_eV": 5.51, "growth_for_these_energies": {"chemical_potentials_from_elements_at_0_K_eV": {"Ta": -3.4}, "in_equilibrium_with": ["the phases into which the crystal would decompose, in its place", "solid Ta₃N₅ from the Materials Project"]}, "unpaired_electrons": {"+4": 1, "+3": 0, "+2": 1, "+1": 0, "0": 1, "-1": 0, "-3": 0}, "capture_of_a_carrier": {"charge_before": 0, "captures": "electron", "zero_phonon_line_eV": 2.75, "relaxation_energy_eV": 0.82, "mean_phonon_energy_meV": 97, "huang_rhys_factor": 8.4, "classical_barrier_to_nonradiative_capture_eV": 1.14, "emission_peak_if_radiative_eV": 1.93, "emission_width_at_300_K_eV": 0.68}}, "structure": {"cell": {"a": 5.469, "b": 13.925, "c": 4.85}, "sites": [["Si", "8b", 0.0971, 0.2023, 0], ["C", "4a", 0, 0, 0.0489], ["N", "8b", 0.0286, 0.0856, 0.0551], ["N", "8b", 0.1257, 0.2281, 0.6543]], "relaxed_in": "r²SCAN", "starting_structure": "a calculated one from the Materials Project"}, "ground_state": {"method": "r²SCAN", "program": "our DFT code", "energy_above_hull_meV_per_atom": 85, "magnetic_order": "none"}, "notes_on_the_results": {"notes": ["Aligned by the mean electrostatic potential, HSE06's valence-band top lies 0.60 eV below r²SCAN's, and its conduction-band bottom 0.24 eV above r²SCAN's, whose gap is 4.93 eV with the supercell's settings. Unless it is said below, a deep level stays put while those edges move, so its depth changes by that edge's shift.", "The formation energies and levels are from single points in our DFT code with r²SCAN, at the same k-point, on the structures that VASP relaxed: the perfect cell's and the defect's at charges of +5, +4, +3, +2, +1, 0, −1, −2 and −3, and also as the trapped hole distorts it. The elements' energies are our DFT code's too, as the chemical potentials are. The structures, the spins, the orbitals that decide which states count, the changes in the larger supercell and the relaxation that follows a capture are VASP's. So are r²SCAN's own gap and band edges above, and the energy by which the perfect crystal traps a carrier, which therefore compares only roughly with the energies here.", "With r²SCAN, VASP also relaxed the states that are stable or nearly so in a larger supercell, of 168 atoms whose images lie 13.9 Å apart, and corrected them likewise. That changed their energies by +0.06 eV at +4, +0.08 eV at +3, −0.03 eV at +2, −0.04 eV at +1, −0.03 eV at 0, −0.01 eV at 0 with the hole trapped, −0.03 eV at −1, −0.09 eV at −2 and −0.12 eV at −3. The results include those changes, while the structures, the relaxation that follows a capture and any other state's energy are the first cell's. Counting from the valence-band top, the first cell alone gave (+4/+3) at 0.03 eV; (+3/+2) at 0.63 eV; (+2/+1) at 1.45 eV; (+1/0) unsettled at 2.34 eV; (0/−1) at 3.05 eV; (−1/−3) at 5.47 eV. A still larger cell might move (+3/+2) by up to as much again, either way.", "The level (+1/0) isn't settled, since if the localised hole comes out too deep, it comes out too near the valence band. The crossing (+1/−1) doesn't depend on that, and lies 2.70 eV above the valence-band top. At the level (0/−1) the hole is localised on and around one Ta (one with 3 C and 5 Si neighbours). Its energy is taken from the orbital that it empties, in the distorted cell with that orbital filled, since r²SCAN would spread it out, and moves with the valence-band top from r²SCAN to HSE06. The level (−1/−3) takes more than one electron at once, but there the charge −2 lies 0.05 eV higher, so near that a negative U isn't shown.", "At a charge of +3, it has 5 N at 1.96 to 2.35 Å and 1 C at 2.18 Å. At a charge of +2, with one unpaired electron and 80% of the atoms' spin on one Ta, it has 5 N at 2.04 to 2.28 Å and 1 C at 2.10 Å. At a charge of +4, with one unpaired electron and 81% of the atoms' spin on one Ta, it has 7 N at 2.09 to 2.54 Å, and 2 N atoms have moved 0.7 to 0.8 Å towards it. At a charge of +1, it has 5 N at 2.06 to 2.38 Å and 2 C at 2.10 Å. At a charge of −1, it has 3 C at 2.09 to 2.16 Å and 5 N at 2.10 to 2.51 Å. At a charge of 0 the defect has the localised hole. 40% of its orbital is on one Ta, with 24% on one N and 11% on one C nearby. The Ta's 3 bonds to C, of 2.09 to 2.16 Å, lengthen by between 0.01 and 0.14 Å, and its 5 bonds to Si, of 2.94 to 3.41 Å, change by between −0.02 and +0.06 Å. At one N, the angle between its two bonds opens from 138° to 148°.", "By these energies the crystal can't form from N₂ at 1000 K and 1 bar (−1.03 eV for N), so, of the growths that its competing phases allow, the one that needs the least of that gas is taken, whether or not it is the best. These energies put the crystal 82 meV per atom above its competing phases of other formulas, so it is taken as level with them, which narrows the chemical potentials' range or fixes them. From its element at 0 K, whatever else that would form, it costs 3.40 eV less.", "At a charge of 0 the defect can capture an electron from the conduction-band bottom, which frees 2.75 eV. The atoms then move, by 1.3 amu^½ Å in mass-weighted distance, and give 0.82 eV to phonons, so the emission peaks at 1.93 eV. Of that relaxation, 0.25 eV is the correction for the cell's size, mostly for the ions' polarisation beyond it. The motion and its forces are only those within the cell. By the forces that set off that motion, the phonons' mean energy is 97 meV, and so the Huang–Rhys factor is 8.4. That makes the band 0.66 eV wide at half its height in the cold, and 0.68 eV at 300 K. The two states' parabolas cross 1.1 eV up, which is the classical barrier to capture without light. Any error in HSE06's gap passes into these energies. Stiff modes rule the phonons' mean energy, so the Huang–Rhys factor is a lower bound. This isn't the light of a transition within Ta's own d or f shells, which wasn't calculated. The electron is taken from its band's edge, though by this method it first traps itself in this crystal, by 1.38 eV, which would lower the zero-phonon line by as much. In our tests in GaN, this method's emission peaks were 0.15 to 0.9 eV too low.", "Where Ta has a partly filled d or f shell, its levels are less sure, since r²SCAN misplaces such a shell. That near the valence-band top, and at so high a charge, (+4/+3) may not lie in the gap at all, given the error of the correction for the cell's size.", "By this method a hole also traps itself in the perfect crystal, by 0.30 eV, so no more than the rest of its depth binds it to the defect.", "These numbers aren't settled, and are only for information. Counted from the valence-band top, the runs put the level (+1/0) at 2.38 eV.", "No growth is in equilibrium with so unstable a crystal. Its own atoms' chemical potentials are on average 0.08 eV higher than those that are used, and one element's may be many times that, which would shift the formation energies, but not the levels.", "At a charge of +5, where it isn't stable, the last carriers may be the band's own, which only so small a cell holds near the defect. The size correction reaches 7.9 eV in the first supercell, so the energy at a charge of +5, +4, +3, +2 and −3 is less sure. The level (+4/+3) lies inside r²SCAN's own valence band, and would leave the gap if it moved with that edge to HSE06's. The level (+3/+2) lies inside r²SCAN's own valence band, and would leave the gap if it moved with that edge to HSE06's. By this method, the last hole at a charge of +4 is bound hardly more deeply, if at all, than one that traps itself in the perfect crystal, which gains 0.30 eV with its self-interaction avoided. So it may belong or pass to the host, and that charge may not be stable. By this method, the last electron at a charge of −3 is bound hardly more deeply, if at all, than one that traps itself in the perfect crystal, which gains 1.38 eV with its self-interaction avoided. So it may belong or pass to the host, and that charge may not be stable. Its structure at a charge of −3 isn't described here, and may differ by bonds that are broken or made. Each charge's spin was chosen at a k-point that splits degenerate levels, and in PBEsol unless another came close there, so a higher one may be the true one. Only its likeliest places were calculated, so a lower one may have been missed. Only the nearest neighbours are listed, so longer bonds may be left out. HSE06 often makes so wide a gap too narrow, by a few tenths of an eV or, in the widest, by over 2 eV, so levels may lie further from one edge or both than is given, and one just inside the true gap may be missed. The edges' error also passes into the formation energies of charged states, and of those with a shallow or localised carrier.", "The functionals r²SCAN and HSE06 agree that this defect can turn positive (a donor level) or negative (an acceptor level), and that it is stable at a charge of +4, +3, +2, +1, 0, −1 and −3. A level counts here however deep it is, and needn't dope the crystal. Further charges may be stable in r²SCAN. The defect has no settled list of charges in DD-RSH-CAM. Of the levels that can be compared, (0/−1) differs most: r²SCAN and HSE06 put it 53% and 48% of the way up their gaps, and differ by 5% of the gap. Levels that aren't settled in r²SCAN or DD-RSH-CAM are left out of this comparison, and the functionals may differ more on those. These results aren't independent: each hybrid starts from r²SCAN's structures and spins and tries no other charge, and r²SCAN takes HSE06's band edges. The programs differ too, since r²SCAN's energies are our DFT code's and a hybrid's are VASP's, which can account for part of any disagreement. In r²SCAN, the two programs put this defect's levels up to 0.05 eV apart, or 0.8% of the gap."]}, "run_times": {"this_property": ["Our DFT code, r²SCAN single point, 12 runs: from 8 s (14 atoms, 75 k-points) to 88 s (85 atoms, 1 k-point, spin-polarised, charged cell) on 4 vCPUs, summing to 9.2 min.", "Our DFT code, HSE06 single point with band energies (14 atoms, 36 k-points, bands at 5 k-points): 26 s on 16 vCPUs (AMD EPYC).", "Our DFT code, r²SCAN single point with band energies, 2 runs (14 atoms, 144 k-points): 12 s (bands at 4 k-points) and 26 s (bands at 16 k-points) on 4 vCPUs.", "Our DFT code, r²SCAN DFPT Γ-point phonons, permittivity and Born charges with their ground state (14 atoms, 75 k-points, further k-points of its own for the field's response): 12 s on 16 vCPUs (AMD EPYC).", "pydefect, finite-size charge corrections, 71 runs: 2 to 4 s each on 4 vCPUs, summing to 2.9 min.", "Its runs, timed or not, include those on the perfect crystal, and any on an element, but not those behind its hull of competing phases."]}}